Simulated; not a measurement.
{"formula": "EuPdSi3", "space_group": "I4mm", "property": "Mössbauer parameters", "of": {"nucleus": "151Eu"}, "method": {"name": "r²SCAN", "program": "dft", "known_error": "In our tests its isomer shifts missed 26 measured ones by 1.3 mm/s on average, of a range of 14."}, "notes": ["The parameters are for atoms at rest. Velocities are for the γ ray of 21.54 keV. The coupling is eQVzz, for the ground level's tabulated quadrupole moment Q of +903 mb (Stone, IAEA, INDC(NDS)-0833, 2021).", "The isomer shift is against EuF₃, from the density at the nucleus by a straight line that is fitted to the measured shifts of 26 sites. It spreads the shifts of Eu(II) about half as widely again as they are measured. For Eu(III) it has held only in oxides and a fluoride. Beside Cl and Br, r²SCAN left that ion partly divalent, and its shift 4 mm/s too low. We haven't compared this nucleus's calculated couplings with measured ones.", "Spin–orbit coupling is left out, which can move the gradients at and beside Eu. In our tests it moved some heavy elements' by next to nothing, and Bi's in Bi₂Se₃ by over half.", "The gradients are those of the magnetic state, whose order, uneven filling of the orbitals or slight distortion can give a site a gradient or an asymmetry that the structure's symmetry forbids.", "In a metal, Eu that is really trivalent or of intermediate valence can come out too nearly divalent, with a shift that is several mm/s too low.", "The remaining notes are on the crystal's structure and ground state.", "r²SCAN puts Eu's filled 4f levels too high, which narrows the gap of a compound of divalent Eu or closes it, and its volume can be 5% too small. It also binds trivalent Eu too weakly, by about 0.6 eV for each Eu atom beyond its usual error, in our test against measurement.", "r²SCAN can choose the wrong magnetic order in a metal."], "caution": "The crystal's structure or ground state is in some doubt; see the notes after the results.", "values": {"sites": {"Eu": {"isomer_shift_mm_per_s": -9.2, "quadrupole_coupling_mm_per_s": 3.72, "Vzz_1e21_V_per_m2": 2.96, "asymmetry": 0.08, "Vzz_axis": "along c (towards a neighbouring Pd)"}}}, "structure": {"cell": {"a": 4.273, "c": 9.82}, "sites": [["Eu", "2a", 0, 0, 0], ["Pd", "2a", 0, 0, 0.3541], ["Si", "2a", 0, 0, 0.6007], ["Si", "4b", 0, 0.5, 0.2392]], "relaxed_in": "r²SCAN", "starting_structure": "a calculated one from the Alexandria database"}, "ground_state": {"method": "r²SCAN", "program": "dft", "energy_above_hull_meV_per_atom": 7, "magnetic_order": "antiferromagnetic", "kind_of_order_is_decided_in_this_method": false}, "notes_on_the_results": {"notes": ["No hyperfine field is given, since in our tests at Eu and Gd its contact part was 3 to 8 times the whole measured field.", "The remaining notes are on the crystal's structure and ground state.", "The magnetic order is undecided, since the lowest states are too close to rank with confidence."]}, "run_times": {"this_property": ["r²SCAN single point with electric field gradients, 2 runs (10 atoms, spin-polarised): 1.9 min (2,160 k-points) and 2.0 min (1,024 k-points) on 16 vCPUs (Intel Xeon)."]}}